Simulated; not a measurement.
{"formula": "BaSeO3", "space_group": "P2_1/m", "property": "lattice thermal conductivity", "of": {"temperature_K": 300}, "method": {"name": "the phonons' Boltzmann equation with three-phonon, four-phonon and isotope scattering, and wave-like tunnelling between branches, on forces from r²SCAN", "program": "The DFT code, phono3py 4.13 and FourPhonon 1.3, with our own scripts for the force constants", "known_error": "In our test of r²SCAN near 300 K on 44 crystals that are bonded in three dimensions, it lay typically 13% above single crystals' measured values and 50% above polycrystals', and one in ten was off by a factor of 2."}, "notes": ["The crystal is taken as perfectly ordered, and any mixing of its elements on one kind of site, as in a solid solution, would usually lower the conductivity, and greatly if their masses differ widely.", "The conductivity is a mean over directions, for the perfect lattice as it is at 0 K, whether or not that survives to this temperature.", "The force constants were fitted to the forces in 142 randomly displaced supercells, with Born charges found by perturbation theory with r²SCAN.", "The strongest bonds set the cubic forces' share, which says little of a loosely held atom.", "The carriers' medians are weighted by the heat that each mode carries, and that of the free path needn't be the product of the other two. These medians follow whichever modes still carry the heat, so more scattering can raise them.", "Branches are counted from the lowest at each wavevector.", "The phonons' mesh has 891 wavevectors, and a listed mode's share of the heat is that of all its equivalent wavevectors together. The modes nearest Γ also stand for the longer waves that the mesh misses, so their shares, and those of the lowest frequencies, depend on the mesh. The four-phonon rates are sampled at random, so the lifetime and share of a mode that is scattered mostly that way can be far off.", "Tunnelling between branches is in the conductivity, and is left out of the shares of the heat and of the medians.", "The grains' walls are taken to scatter every phonon. The values by axis within one grain have the bulk crystal's tunnelling.", "An element's sites are numbered in the order in which the structure lists them.", "Wavevectors q are in the reciprocal axes of the conventional cell.", "The remaining notes are on the crystal's structure and ground state.", "The gap in r²SCAN is typically 20 to 30% too narrow, by our tests."], "values": {"conductivity_W_per_m_K": 2.1, "conductivity_by_axis_W_per_m_K": {"a": 2.4, "b": 1.9, "c": 1.8}, "principal_conductivities_W_per_m_K": [1.7, 1.9, 2.6], "isotopically_pure_conductivity_W_per_m_K": 2.1, "conductivity_in_100_nm_grains_W_per_m_K": 1.6, "conductivity_by_axis_within_one_100_nm_grain_W_per_m_K": {"a": 1.8, "b": 1.6, "c": 1.3}, "frequency_below_which_heat_is_carried_in_100_nm_grains_cm-1": {"50%": 56, "90%": 386}, "percent_of_heat_by_the_lowest_three_branches_in_100_nm_grains": 64, "lattice_thermal_diffusivity_mm2_per_s": 1.1, "isochoric_heat_capacity_MJ_per_m3_K": 1.9, "heat_carriers": {"median_free_path_nm": 15, "median_speed_km_per_s": 2.1, "median_lifetime_ps": 6.5, "percent_of_heat_capacity_that_carries_half_the_heat": 1.2}, "frequency_below_which_heat_is_carried_cm-1": {"50%": 46, "90%": 174}, "percent_of_heat_by_frequency_cm-1": {"0 to 50": 54, "50 to 100": 28, "100 to 150": 7, "150 to 200": 3, "200 to 250": 1, "250 to 300": 0, "300 to 350": 0, "350 to 400": 1, "400 to 450": 3, "over 450": 4}, "percent_of_heat_by_branch": {"1": 21, "2": 25, "3": 26, "4": 4, "5": 3, "6": 2, "7 to 30": 19}, "modes_that_carry_the_most_heat": [{"branch": 3, "at": "q = (1/11, 0, 0)", "equivalent_wavevectors": 2, "frequency_cm-1": 31, "speed_km_per_s": 4.5, "lifetime_ps": 44, "percent_of_heat": 4.6}, {"branch": 3, "at": "q = (1/11, 0, −1/9)", "equivalent_wavevectors": 2, "frequency_cm-1": 29, "speed_km_per_s": 4.0, "lifetime_ps": 36, "percent_of_heat": 3.0}, {"branch": 2, "at": "q = (0, 0, 1/9)", "equivalent_wavevectors": 2, "frequency_cm-1": 12, "speed_km_per_s": 2.1, "lifetime_ps": 130, "percent_of_heat": 2.6}, {"branch": 3, "at": "q = (0, 0, 1/9)", "equivalent_wavevectors": 2, "frequency_cm-1": 23, "speed_km_per_s": 4.2, "lifetime_ps": 28, "percent_of_heat": 2.1}, {"branch": 1, "at": "q = (1/11, 0, 0)", "equivalent_wavevectors": 2, "frequency_cm-1": 16, "speed_km_per_s": 2.4, "lifetime_ps": 47, "percent_of_heat": 1.5}, {"branch": 3, "at": "q = (0, 1/9, 1/9)", "equivalent_wavevectors": 4, "frequency_cm-1": 34, "speed_km_per_s": 4.0, "lifetime_ps": 10, "percent_of_heat": 1.4}, {"branch": 3, "at": "q = (1/11, 1/9, 0)", "equivalent_wavevectors": 4, "frequency_cm-1": 43, "speed_km_per_s": 4.3, "lifetime_ps": 8.5, "percent_of_heat": 1.4}, {"branch": 1, "at": "q = (1/11, 0, −1/9)", "equivalent_wavevectors": 2, "frequency_cm-1": 17, "speed_km_per_s": 2.4, "lifetime_ps": 50, "percent_of_heat": 1.4}], "heat_capacity_weighted_anharmonic_linewidth_percent_of_frequency": 3.8, "cubic_forces_at_classical_thermal_displacements_percent_of_harmonic": 17, "four_phonon_percent_of_heat_carrying_phonons_scattering": 18, "tunnelling_percent_of_conductivity": 9}, "structure": {"cell": {"a": 4.71, "b": 5.658, "c": 6.866, "beta": 107.11}, "sites": [["Ba", "2e", 0.1566, 0.25, 0.292], ["Se", "2e", 0.4322, 0.25, 0.838], ["O", "2e", 0.8069, 0.25, 0.8808], ["O", "4f", 0.3236, 0.017, 0.6768]], "relaxed_in": "r²SCAN", "starting_structure": "a calculated one from the Materials Project"}, "ground_state": {"method": "r²SCAN", "program": "dft", "energy_above_hull_meV_per_atom": 0, "magnetic_order": "none"}, "notes_on_the_results": {"notes": ["The direction of the lowest principal value lies 10° from c.", "The conductivity would be 25% higher without four-phonon scattering, and unchanged in the relaxation-time approximation.", "Our own correction for the longest sound waves, which phono3py's mesh samples poorly, gives 12% of the conductivity.", "Tunnelling isn't calculated again for the mean values without four-phonon scattering, with one isotope of each element and in grains, but is held at 0.19 W/(m K).", "By the fitted force constants, the lowest optical mode at Γ is 70 cm⁻¹, moving the atoms mostly along b, with 51% of its kinetic energy on Ba, 37% on Se and 12% on O; and the lowest mode of the waves that double the cell, at q = (0, 0, 1/2), is 46 cm⁻¹, moving the atoms mostly along b, with 42% of its kinetic energy on Se, 38% on Ba and 20% on O (11% on O2).", "A separate calculation of its harmonic spectrum, by frozen waves, found no imaginary mode at its own wavevectors."]}, "run_times": {"this_property": ["Drawing of randomly displaced supercells: 2 s on 4 vCPUs (AMD EPYC).", "r²SCAN single point, 124 runs: from 11 s (30 atoms, 6 k-points) to 36 s (50 atoms, 6 k-points) on 4 vCPUs (AMD EPYC), summing to 41 min.", "r²SCAN single point, 22 runs (50 atoms): from 8 s to 14 s (both of those: 2×2×2 k-mesh) on 16 vCPUs (AMD EPYC), summing to 3.8 min.", "r²SCAN DFPT permittivity and Born charges with their ground state (10 atoms, 60 k-points, further k-points of its own for the field's response): 9 s on 16 vCPUs (AMD EPYC).", "phono3py and FourPhonon, phonon Boltzmann transport with three-phonon scattering and randomly sampled four-phonon processes, after a fit of force constants to given forces (10 atoms, 891 three-phonon q-points): 4.6 min on 16 vCPUs (AMD EPYC).", "Together these used 5.0 vCPU-hours."]}}